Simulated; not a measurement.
{"material": "monolayer ZrSe₃ on Co(0001)", "family": "contacts to monolayer semiconductors", "design": {"channel": "ZrSe3", "contact": "Co", "face": null}, "system": "monolayer ZrSe₃ on Co(0001)", "channel": "ZrSe₃", "contact": "Co", "contact_structure": "hcp", "contact_face": "(0001)", "method": "One unstrained sheet on a slab of the contact, relaxed in r²SCAN+rVV10 by our DFT code, with 0.1 eV of Gaussian smearing, from a structure that the learned potential PET-MAD had chosen and relaxed. The free sheet's HSE06 band edges, with spin–orbit shifts from r²SCAN in VASP, are placed by the electrostatic potential at the sheet's innermost atoms. The values are the cells' weighted mean.", "check_against_measurements": {"summary": "Against published spectra of 18 monolayers on clean conductors (such as those of Bruix et al.), hole barriers were 0.20 eV off (root mean square, and 0.64 at worst), and the change from one channel to another 0.13 eV off, while three monolayer transistors' electron barriers (Xing et al. and Liu et al.) were 0.16 to 0.63 eV under the calculated ones. The change from one contact to another is much less sure: in those spectra it was 0.23 eV off, no better than predicting no change (0.20), and in devices, mostly of thicker flakes that were calculated as one sheet, it was 0.34 eV off against 0.42, a gain that rests on one laboratory's series, with only 5 of 14 large calculated changes measured at half their size or more. One more measured contact gave no result, as its relaxation didn't settle. A later comparison, with one spectrum each of MoSSe, WSSe, PtTe₂, phosphorene, arsenene and PbI₂ (such as that of Sakano et al.), was worse: their hole barriers were 0.38 eV off (0.73 for phosphorene), and a change of channel 0.41 eV, against 0.73 for predicting none. Beyond those, only the dichalcogenides of Mo and W, PtSe₂, InSe and GaSe were compared. The other properties, the metallic compounds and most of the other contacts weren't.", "properties": {"electron barrier": {"bar": "missed, with an error of 0.23 eV in a change of contact in spectra, against 0.20 for predicting no change, though it met the bar in devices and, over all the spectra, for a change of channel", "least_change_taken_as_resolved": "0.45 eV"}, "hole barrier": {"bar": "missed, with an error of 0.23 eV in a change of contact in spectra, against 0.20 for predicting no change, though it met the bar in devices and, over all the spectra, for a change of channel", "least_change_taken_as_resolved": "0.45 eV"}}, "failed": {"a barrier's change between two contacts, against spectra": "an error in a change of 0.23 eV, against a bar of 0.40 and 0.20 for predicting no change, though it beat that against devices"}}, "limits": "This is an ideal, clean and static contact to an undoped sheet, unlike a metal that is evaporated straight onto one. The free sheet's edges are moved rigidly, which leaves out the contact's screening of the gap and the mixing of their states. Barriers read from transistors can be far lower. Only pure Fe, Co and Ni have spin, and no charge density wave is looked for, though a contact's free top layer can relax into one. The sheet can shift one thin slab's work function by up to about 0.3 eV.", "caution": "Some of these results are doubtful; see the notes after them.", "definitions": "The electron barrier is the sheet's conduction edge less the Fermi level, and the hole barrier the Fermi level less its valence edge. The spacing is between the two facing planes of atoms. The work of separation parts the two without letting either relax.", "free_sheet": {"structure": "ZrSe₃ type", "lattice_A": [3.761, 5.448], "ionisation_energy_eV": 5.752, "electron_affinity_eV": 4.528}, "values": {"electron_barrier_eV": 0.253, "hole_barrier_eV": 0.971, "work_function_of_slab_underside_eV": 4.962, "vacuum_level_change_on_adding_sheet_eV": 0.13, "rigid_work_of_separation_J_per_m2": 1.895, "spacing_between_outer_planes_A": 2.213}, "cells": [{"contact_thickness": "5 planes", "contact_strains": [0.0214, 0.0177], "area_A2": 81.97, "weight": 0.5, "values": {"electron_barrier_eV": 0.25, "hole_barrier_eV": 0.974, "work_function_of_slab_underside_eV": 4.944, "vacuum_level_change_on_adding_sheet_eV": 0.146, "rigid_work_of_separation_J_per_m2": 1.914, "spacing_between_outer_planes_A": 2.209}, "largest_force_eV_per_A": 0.035, "structure_from_learned_potential": {"cell_A": [[-7.522, 0.0, 0.0], [-3.761, -10.897, 0.0], [0.0, 0.0, 29.868]], "symbols": ["Zr", "Zr", "Se", "Se", "Se", "Se", "Se", "Se", "Zr", "Zr", "Se", "Se", "Se", "Se", "Se", "Se", "Zr", "Zr", "Se", "Se", "Se", "Se", "Se", "Se", "Zr", "Zr", "Se", "Se", "Se", "Se", "Se", "Se", "Co", "Co", "Co", "Co", "Co", "Co", "Co", "Co", "Co", "Co", "Co", "Co", "Co", "Co", "Co", "Co", "Co", "Co", "Co", "Co", "Co", "Co", "Co", "Co", "Co", "Co", "Co", "Co", "Co", "Co", "Co", "Co", "Co", "Co", "Co", "Co", "Co", "Co", "Co", "Co", "Co", "Co", "Co", "Co", "Co", "Co", "Co", "Co", "Co", "Co", "Co", "Co", "Co", "Co", "Co", "Co", "Co", "Co", "Co", "Co", "Co", "Co", "Co", "Co", "Co", "Co", "Co", "Co", "Co", "Co", "Co", "Co", "Co", "Co", "Co"], "positions_A": [[-13.79, -5.728, 21.244], [-11.884, -3.012, 18.24], [-13.79, -4.393, 16.603], [-11.912, -4.547, 22.868], [-13.788, -1.731, 16.808], [-11.923, -1.434, 22.784], [-13.789, -3.016, 20.191], [-11.866, -0.253, 19.165], [-10.028, -5.715, 21.256], [-8.171, -3.014, 18.239], [-10.028, -4.431, 16.864], [-8.145, -4.546, 22.867], [-10.028, -1.656, 16.439], [-8.135, -1.434, 22.785], [-10.027, -2.961, 20.214], [-8.191, -0.253, 19.164], [-10.029, -0.246, 21.199], [-8.134, 2.475, 18.166], [-10.028, 1.283, 16.492], [-8.129, 0.934, 22.785], [-10.027, 3.985, 16.816], [-8.149, 3.979, 22.85], [-10.029, 2.468, 20.128], [-8.135, 5.175, 19.267], [-6.268, -0.265, 21.146], [-4.402, 2.474, 18.164], [-6.269, 0.947, 16.531], [-4.408, 0.933, 22.783], [-6.268, 3.792, 16.46], [-4.387, 3.98, 22.852], [-6.266, 2.454, 20.129], [-4.4, 5.174, 19.267], [0.03, 0.03, 14.568], [-6.27, -10.957, 14.657], [-1.239, -2.196, 14.582], [-8.802, -10.867, 14.568], [-3.772, -2.195, 14.581], [-2.507, -4.343, 14.591], [-6.268, -2.156, 14.579], [-5.027, -4.349, 14.602], [-3.779, -6.521, 14.568], [-7.506, -4.349, 14.601], [-6.269, -6.579, 14.571], [-5.034, -8.732, 14.605], [-8.755, -6.523, 14.568], [-7.501, -8.731, 14.606], [-10.031, -8.674, 14.652], [-7.522, -1.453, 12.703], [-2.507, -1.453, 12.703], [-8.776, -3.632, 12.703], [-5.015, -1.453, 12.703], [-3.761, -3.632, 12.703], [-2.507, -5.812, 12.703], [-6.268, -3.632, 12.703], [-5.015, -5.812, 12.703], [-3.761, -7.991, 12.703], [-7.522, -5.812, 12.703], [-6.268, -7.991, 12.703], [-5.015, -10.17, 12.703], [-8.776, -7.991, 12.703], [-7.522, -10.17, 12.703], [-10.03, -10.17, 12.703], [0.0, 0.0, 10.783], [-6.268, -10.896, 10.783], [-1.254, -2.179, 10.783], [-8.776, -10.896, 10.783], [-3.761, -2.179, 10.783], [-2.507, -4.359, 10.783], [-6.268, -2.179, 10.783], [-5.015, -4.359, 10.783], [-3.761, -6.538, 10.783], [-7.522, -4.359, 10.783], [-6.268, -6.538, 10.783], [-5.015, -8.717, 10.783], [-8.776, -6.538, 10.783], [-7.522, -8.717, 10.783], [-10.03, -8.717, 10.783], [-7.522, -1.453, 8.857], [-2.507, -1.453, 8.857], [-8.776, -3.632, 8.857], [-5.015, -1.453, 8.857], [-3.761, -3.632, 8.857], [-2.507, -5.812, 8.857], [-6.268, -3.632, 8.857], [-5.015, -5.812, 8.857], [-3.761, -7.991, 8.857], [-7.522, -5.812, 8.857], [-6.268, -7.991, 8.857], [-5.015, -10.17, 8.857], [-8.776, -7.991, 8.857], [-7.522, -10.17, 8.857], [-10.03, -10.17, 8.857], [0.0, 0.0, 7.0], [-6.268, -10.896, 7.0], [-1.254, -2.179, 7.0], [-8.776, -10.896, 7.0], [-3.761, -2.179, 7.0], [-2.507, -4.359, 7.0], [-6.268, -2.179, 7.0], [-5.015, -4.359, 7.0], [-3.761, -6.538, 7.0], [-7.522, -4.359, 7.0], [-6.268, -6.538, 7.0], [-5.015, -8.717, 7.0], [-8.776, -6.538, 7.0], [-7.522, -8.717, 7.0], [-10.03, -8.717, 7.0]]}, "structure_after_dft": {"cell_A": [[-7.522, 0.0, 0.0], [-3.761, -10.897, 0.0], [0.0, 0.0, 29.868]], "symbols": ["Zr", "Zr", "Se", "Se", "Se", "Se", "Se", "Se", "Zr", "Zr", "Se", "Se", "Se", "Se", "Se", "Se", "Zr", "Zr", "Se", "Se", "Se", "Se", "Se", "Se", "Zr", "Zr", "Se", "Se", "Se", "Se", "Se", "Se", "Co", "Co", "Co", "Co", "Co", "Co", "Co", "Co", "Co", "Co", "Co", "Co", "Co", "Co", "Co", "Co", "Co", "Co", "Co", "Co", "Co", "Co", "Co", "Co", "Co", "Co", "Co", "Co", "Co", "Co", "Co", "Co", "Co", "Co", "Co", "Co", "Co", "Co", "Co", "Co", "Co", "Co", "Co", "Co", "Co", "Co", "Co", "Co", "Co", "Co", "Co", "Co", "Co", "Co", "Co", "Co", "Co", "Co", "Co", "Co", "Co", "Co", "Co", "Co", "Co", "Co", "Co", "Co", "Co", "Co", "Co", "Co", "Co", "Co", "Co"], "positions_A": [[-13.788, -5.663, 21.406], [-11.894, -2.935, 18.392], [-13.788, -4.334, 16.816], [-11.91, -4.45, 22.993], [-13.789, -1.587, 16.93], [-11.916, -1.418, 22.96], [-13.789, -2.947, 20.355], [-11.881, -0.201, 19.377], [-10.027, -5.654, 21.415], [-8.161, -2.935, 18.391], [-10.028, -4.359, 16.983], [-8.143, -4.45, 22.994], [-10.028, -1.596, 16.711], [-8.138, -1.417, 22.96], [-10.027, -2.918, 20.368], [-8.173, -0.2, 19.377], [-10.027, -0.205, 21.392], [-8.145, 2.532, 18.39], [-10.026, 1.273, 16.737], [-8.136, 0.998, 22.963], [-10.028, 3.987, 16.961], [-8.149, 4.028, 22.993], [-10.027, 2.513, 20.351], [-8.138, 5.236, 19.418], [-6.266, -0.211, 21.36], [-4.388, 2.531, 18.39], [-6.264, 1.1, 16.868], [-4.395, 0.998, 22.964], [-6.267, 3.895, 16.741], [-4.384, 4.028, 22.993], [-6.266, 2.523, 20.355], [-4.394, 5.236, 19.418], [0.011, 0.001, 14.58], [-6.268, -10.906, 14.688], [-1.247, -2.188, 14.644], [-8.785, -10.896, 14.581], [-3.766, -2.188, 14.644], [-2.506, -4.345, 14.606], [-6.268, -2.144, 14.641], [-5.02, -4.371, 14.647], [-3.764, -6.563, 14.61], [-7.516, -4.37, 14.648], [-6.267, -6.567, 14.606], [-5.033, -8.752, 14.637], [-8.77, -6.564, 14.61], [-7.5, -8.75, 14.638], [-10.029, -8.7, 14.731], [-7.522, -1.453, 12.706], [-2.507, -1.453, 12.706], [-8.776, -3.632, 12.706], [-5.015, -1.453, 12.706], [-3.761, -3.632, 12.706], [-2.507, -5.812, 12.706], [-6.268, -3.632, 12.706], [-5.015, -5.812, 12.706], [-3.761, -7.991, 12.706], [-7.522, -5.812, 12.706], [-6.268, -7.991, 12.706], [-5.015, -10.17, 12.706], [-8.776, -7.991, 12.706], [-7.522, -10.17, 12.706], [-10.03, -10.17, 12.706], [0.0, 0.0, 10.716], [-6.268, -10.896, 10.716], [-1.254, -2.179, 10.716], [-8.776, -10.896, 10.716], [-3.761, -2.179, 10.716], [-2.507, -4.359, 10.716], [-6.268, -2.179, 10.716], [-5.015, -4.359, 10.716], [-3.761, -6.538, 10.716], [-7.522, -4.359, 10.716], [-6.268, -6.538, 10.716], [-5.015, -8.717, 10.716], [-8.776, -6.538, 10.716], [-7.522, -8.717, 10.716], [-10.03, -8.717, 10.716], [-7.522, -1.453, 8.71], [-2.507, -1.453, 8.71], [-8.776, -3.632, 8.71], [-5.015, -1.453, 8.71], [-3.761, -3.632, 8.71], [-2.507, -5.812, 8.71], [-6.268, -3.632, 8.71], [-5.015, -5.812, 8.71], [-3.761, -7.991, 8.71], [-7.522, -5.812, 8.71], [-6.268, -7.991, 8.71], [-5.015, -10.17, 8.71], [-8.776, -7.991, 8.71], [-7.522, -10.17, 8.71], [-10.03, -10.17, 8.71], [0.0, 0.0, 6.806], [-6.268, -10.896, 6.806], [-1.254, -2.179, 6.806], [-8.776, -10.896, 6.806], [-3.761, -2.179, 6.806], [-2.507, -4.359, 6.806], [-6.268, -2.179, 6.806], [-5.015, -4.359, 6.806], [-3.761, -6.538, 6.806], [-7.522, -4.359, 6.806], [-6.268, -6.538, 6.806], [-5.015, -8.717, 6.806], [-8.776, -6.538, 6.806], [-7.522, -8.717, 6.806], [-10.03, -8.717, 6.806]]}}, {"contact_thickness": "6 planes", "contact_strains": [0.0214, 0.0177], "area_A2": 81.97, "weight": 0.5, "values": {"electron_barrier_eV": 0.255, "hole_barrier_eV": 0.969, "work_function_of_slab_underside_eV": 4.981, "vacuum_level_change_on_adding_sheet_eV": 0.115, "rigid_work_of_separation_J_per_m2": 1.875, "spacing_between_outer_planes_A": 2.216}, "largest_force_eV_per_A": 0.037, "structure_from_learned_potential": {"cell_A": [[-7.522, 0.0, 0.0], [-3.761, -10.897, 0.0], [0.0, 0.0, 31.786]], "symbols": ["Zr", "Zr", "Se", "Se", "Se", "Se", "Se", "Se", "Zr", "Zr", "Se", "Se", "Se", "Se", "Se", "Se", "Zr", "Zr", "Se", "Se", "Se", "Se", "Se", "Se", "Zr", "Zr", "Se", "Se", "Se", "Se", "Se", "Se", "Co", "Co", "Co", "Co", "Co", "Co", "Co", "Co", "Co", "Co", "Co", "Co", "Co", "Co", "Co", "Co", "Co", "Co", "Co", "Co", "Co", "Co", "Co", "Co", "Co", "Co", "Co", "Co", "Co", "Co", "Co", "Co", "Co", "Co", "Co", "Co", "Co", "Co", "Co", "Co", "Co", "Co", "Co", "Co", "Co", "Co", "Co", "Co", "Co", "Co", "Co", "Co", "Co", "Co", "Co", "Co", "Co", "Co", "Co", "Co", "Co", "Co", "Co", "Co", "Co", "Co", "Co", "Co", "Co", "Co", "Co", "Co", "Co", "Co", "Co", "Co", "Co", "Co", "Co", "Co", "Co", "Co", "Co", "Co", "Co", "Co", "Co", "Co", "Co", "Co"], "positions_A": [[-17.551, -15.518, 23.064], [-15.685, -12.779, 20.082], [-17.546, -14.307, 18.45], [-15.69, -14.32, 24.702], [-17.552, -11.465, 18.377], [-15.672, -11.27, 24.772], [-17.549, -12.799, 22.047], [-15.684, -10.079, 21.184], [-13.791, -15.499, 23.116], [-11.894, -12.779, 20.086], [-13.787, -13.972, 18.41], [-11.891, -14.32, 24.702], [-13.787, -11.269, 18.733], [-11.911, -11.273, 24.768], [-13.79, -12.785, 22.046], [-11.897, -10.079, 21.185], [-13.791, -10.083, 23.162], [-11.884, -7.37, 20.156], [-13.79, -8.751, 18.519], [-11.914, -8.902, 24.786], [-13.787, -6.088, 18.724], [-11.923, -5.79, 24.702], [-13.789, -7.372, 22.107], [-11.868, -4.611, 21.082], [-10.029, -10.07, 23.174], [-8.17, -7.371, 20.154], [-10.028, -8.79, 18.782], [-8.145, -8.899, 24.784], [-10.028, -6.014, 18.356], [-8.136, -5.791, 24.701], [-10.027, -7.318, 22.129], [-8.19, -4.61, 21.081], [-0.019, 0.017, 16.485], [-6.269, -10.938, 16.488], [-1.273, -2.193, 16.522], [-8.755, -10.881, 16.485], [-3.74, -2.193, 16.524], [-2.508, -4.419, 16.575], [-6.27, -2.137, 16.569], [-5.04, -4.328, 16.487], [-3.772, -6.554, 16.499], [-7.492, -4.328, 16.486], [-6.269, -6.514, 16.496], [-5.027, -8.707, 16.519], [-8.761, -6.554, 16.499], [-7.506, -8.707, 16.518], [-10.029, -8.702, 16.509], [-7.522, -1.453, 14.62], [-2.507, -1.453, 14.62], [-8.776, -3.632, 14.62], [-5.015, -1.453, 14.62], [-3.761, -3.632, 14.62], [-2.507, -5.812, 14.62], [-6.268, -3.632, 14.62], [-5.015, -5.812, 14.62], [-3.761, -7.991, 14.62], [-7.522, -5.812, 14.62], [-6.268, -7.991, 14.62], [-5.015, -10.17, 14.62], [-8.776, -7.991, 14.62], [-7.522, -10.17, 14.62], [-10.03, -10.17, 14.62], [0.0, 0.0, 12.701], [-6.268, -10.896, 12.701], [-1.254, -2.179, 12.701], [-8.776, -10.896, 12.701], [-3.761, -2.179, 12.701], [-2.507, -4.359, 12.701], [-6.268, -2.179, 12.701], [-5.015, -4.359, 12.701], [-3.761, -6.538, 12.701], [-7.522, -4.359, 12.701], [-6.268, -6.538, 12.701], [-5.015, -8.717, 12.701], [-8.776, -6.538, 12.701], [-7.522, -8.717, 12.701], [-10.03, -8.717, 12.701], [-7.522, -1.453, 10.783], [-2.507, -1.453, 10.783], [-8.776, -3.632, 10.783], [-5.015, -1.453, 10.783], [-3.761, -3.632, 10.783], [-2.507, -5.812, 10.783], [-6.268, -3.632, 10.783], [-5.015, -5.812, 10.783], [-3.761, -7.991, 10.783], [-7.522, -5.812, 10.783], [-6.268, -7.991, 10.783], [-5.015, -10.17, 10.783], [-8.776, -7.991, 10.783], [-7.522, -10.17, 10.783], [-10.03, -10.17, 10.783], [0.0, 0.0, 8.857], [-6.268, -10.896, 8.857], [-1.254, -2.179, 8.857], [-8.776, -10.896, 8.857], [-3.761, -2.179, 8.857], [-2.507, -4.359, 8.857], [-6.268, -2.179, 8.857], [-5.015, -4.359, 8.857], [-3.761, -6.538, 8.857], [-7.522, -4.359, 8.857], [-6.268, -6.538, 8.857], [-5.015, -8.717, 8.857], [-8.776, -6.538, 8.857], [-7.522, -8.717, 8.857], [-10.03, -8.717, 8.857], [-7.522, -1.453, 7.0], [-2.507, -1.453, 7.0], [-8.776, -3.632, 7.0], [-5.015, -1.453, 7.0], [-3.761, -3.632, 7.0], [-2.507, -5.812, 7.0], [-6.268, -3.632, 7.0], [-5.015, -5.812, 7.0], [-3.761, -7.991, 7.0], [-7.522, -5.812, 7.0], [-6.268, -7.991, 7.0], [-5.015, -10.17, 7.0], [-8.776, -7.991, 7.0], [-7.522, -10.17, 7.0], [-10.03, -10.17, 7.0]]}, "structure_after_dft": {"cell_A": [[-7.522, 0.0, 0.0], [-3.761, -10.897, 0.0], [0.0, 0.0, 31.786]], "symbols": ["Zr", "Zr", "Se", "Se", "Se", "Se", "Se", "Se", "Zr", "Zr", "Se", "Se", "Se", "Se", "Se", "Se", "Zr", "Zr", "Se", "Se", "Se", "Se", "Se", "Se", "Zr", "Zr", "Se", "Se", "Se", "Se", "Se", "Se", "Co", "Co", "Co", "Co", "Co", "Co", "Co", "Co", "Co", "Co", "Co", "Co", "Co", "Co", "Co", "Co", "Co", "Co", "Co", "Co", "Co", "Co", "Co", "Co", "Co", "Co", "Co", "Co", "Co", "Co", "Co", "Co", "Co", "Co", "Co", "Co", "Co", "Co", "Co", "Co", "Co", "Co", "Co", "Co", "Co", "Co", "Co", "Co", "Co", "Co", "Co", "Co", "Co", "Co", "Co", "Co", "Co", "Co", "Co", "Co", "Co", "Co", "Co", "Co", "Co", "Co", "Co", "Co", "Co", "Co", "Co", "Co", "Co", "Co", "Co", "Co", "Co", "Co", "Co", "Co", "Co", "Co", "Co", "Co", "Co", "Co", "Co", "Co", "Co", "Co"], "positions_A": [[-17.549, -15.472, 23.33], [-15.67, -12.726, 20.361], [-17.546, -14.15, 18.825], [-15.679, -14.263, 24.934], [-17.55, -11.354, 18.711], [-15.668, -11.233, 24.968], [-17.549, -12.737, 22.326], [-15.677, -10.024, 21.393], [-13.788, -15.466, 23.362], [-11.906, -12.725, 20.361], [-13.787, -13.98, 18.699], [-11.897, -14.262, 24.934], [-13.789, -11.269, 18.935], [-11.909, -11.233, 24.968], [-13.788, -12.747, 22.322], [-11.9, -10.024, 21.393], [-13.788, -10.027, 23.383], [-11.895, -7.302, 20.362], [-13.788, -8.699, 18.784], [-11.91, -8.813, 24.969], [-13.789, -5.959, 18.902], [-11.916, -5.782, 24.93], [-13.789, -7.313, 22.328], [-11.882, -4.564, 21.345], [-10.027, -10.017, 23.391], [-8.16, -7.303, 20.362], [-10.028, -8.726, 18.959], [-8.143, -8.813, 24.969], [-10.028, -5.964, 18.673], [-8.137, -5.782, 24.93], [-10.028, -7.28, 22.34], [-8.172, -4.563, 21.345], [0.001, -0.02, 16.577], [-6.268, -10.924, 16.574], [-1.272, -2.211, 16.594], [-8.776, -10.915, 16.577], [-3.742, -2.211, 16.595], [-2.507, -4.362, 16.637], [-6.268, -2.171, 16.667], [-5.026, -4.358, 16.552], [-3.765, -6.544, 16.603], [-7.511, -4.358, 16.552], [-6.268, -6.503, 16.6], [-5.023, -8.724, 16.605], [-8.772, -6.544, 16.603], [-7.514, -8.725, 16.606], [-10.029, -8.703, 16.574], [-7.522, -1.453, 14.684], [-2.507, -1.453, 14.684], [-8.776, -3.632, 14.684], [-5.015, -1.453, 14.684], [-3.761, -3.632, 14.684], [-2.507, -5.812, 14.684], [-6.268, -3.632, 14.684], [-5.015, -5.812, 14.684], [-3.761, -7.991, 14.684], [-7.522, -5.812, 14.684], [-6.268, -7.991, 14.684], [-5.015, -10.17, 14.684], [-8.776, -7.991, 14.684], [-7.522, -10.17, 14.684], [-10.03, -10.17, 14.684], [0.0, 0.0, 12.629], [-6.268, -10.896, 12.629], [-1.254, -2.179, 12.629], [-8.776, -10.896, 12.629], [-3.761, -2.179, 12.629], [-2.507, -4.359, 12.629], [-6.268, -2.179, 12.629], [-5.015, -4.359, 12.629], [-3.761, -6.538, 12.629], [-7.522, -4.359, 12.629], [-6.268, -6.538, 12.629], [-5.015, -8.717, 12.629], [-8.776, -6.538, 12.629], [-7.522, -8.717, 12.629], [-10.03, -8.717, 12.629], [-7.522, -1.453, 10.693], [-2.507, -1.453, 10.693], [-8.776, -3.632, 10.693], [-5.015, -1.453, 10.693], [-3.761, -3.632, 10.693], [-2.507, -5.812, 10.693], [-6.268, -3.632, 10.693], [-5.015, -5.812, 10.693], [-3.761, -7.991, 10.693], [-7.522, -5.812, 10.693], [-6.268, -7.991, 10.693], [-5.015, -10.17, 10.693], [-8.776, -7.991, 10.693], [-7.522, -10.17, 10.693], [-10.03, -10.17, 10.693], [0.0, 0.0, 8.644], [-6.268, -10.896, 8.644], [-1.254, -2.179, 8.644], [-8.776, -10.896, 8.644], [-3.761, -2.179, 8.644], [-2.507, -4.359, 8.644], [-6.268, -2.179, 8.644], [-5.015, -4.359, 8.644], [-3.761, -6.538, 8.644], [-7.522, -4.359, 8.644], [-6.268, -6.538, 8.644], [-5.015, -8.717, 8.644], [-8.776, -6.538, 8.644], [-7.522, -8.717, 8.644], [-10.03, -8.717, 8.644], [-7.522, -1.453, 6.746], [-2.507, -1.453, 6.746], [-8.776, -3.632, 6.746], [-5.015, -1.453, 6.746], [-3.761, -3.632, 6.746], [-2.507, -5.812, 6.746], [-6.268, -3.632, 6.746], [-5.015, -5.812, 6.746], [-3.761, -7.991, 6.746], [-7.522, -5.812, 6.746], [-6.268, -7.991, 6.746], [-5.015, -10.17, 6.746], [-8.776, -7.991, 6.746], [-7.522, -10.17, 6.746], [-10.03, -10.17, 6.746]]}}], "notes_on_the_results": {"notes": ["in the slab's own method the sheet's conduction edge lies at −0.01 eV from the Fermi level, so with 0.1 eV of smearing electrons enter that band and hold the Fermi level there; the electron barrier uses HSE06's edge with its spin–orbit shift, which lies at +0.26 eV from that one", "a bond in the sheet has changed by over 10%, so the barriers only say where the free sheet's edges would lie"]}, "run_times": ["starting structure from the learned potential PET-MAD, 2 runs (107 to 122 atoms): 76 to 93 s each on 16 vCPUs (AMD EPYC).", "r²SCAN+rVV10 relaxation in our DFT code, 2 runs (107 to 122 atoms): 2,274 to 3,057 s each on 60 vCPUs (AMD EPYC).", "r²SCAN+rVV10 single point in our DFT code, 2 runs (107 to 122 atoms): 4,705 to 10,845 s each on 60 vCPUs (AMD EPYC).", "r²SCAN+rVV10 single points on the whole and its two parts in our DFT code, 2 runs (107 to 122 atoms): 1,146 to 1,208 s each on 60 vCPUs (AMD EPYC)."]}